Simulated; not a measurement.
{"formula": "Bi2Ti4O11", "space_group": "C2/c", "property": "point defect", "of": {"defect": "Bi on Ti's site", "site": ["Ti", "8f", 0.1464, 0.26, 0.0171]}, "method": {"name": "r²SCAN supercell at one k-point, searched from several starting structures in PBEsol, corrected for its size, and set against HSE06's band edges", "program": "VASP 6.6.1, with our DFT code for the band edges and the permittivity, and pydefect 0.10.1 for the correction"}, "notes": ["Charges from +1 to −1 were calculated, in a supercell of 102 atoms whose images lie 9.3 Å apart. There, at one mean-value k-point, away from Γ, VASP relaxed twelve defect structures with PBEsol, and then, with r²SCAN, the best at each charge that the defect held. A relaxation stops, often at its first step in the second functional, once it is predicted to gain under 4 meV more in the first or 8 meV in the second, and that gain is counted. One that runs out of steps may have up to 50 meV left. The size correction (after Kumagai and Oba) uses a static permittivity of 28 to 72 by axis. Of two sites it is on the one that is lowest at a charge of +1, by 0.18 eV in PBEsol. Its other charges were started only there, and on another site its levels may differ.", "O₂ is taken as no richer than at 1000 K and 1 bar, and all else is at 0 K.", "Only the nearest neighbours are listed, so longer bonds may be left out. In such a compound of Bi and Ti, HSE06's gap may be too wide as well as too narrow, and the levels' depths err with it. The edges' error also passes into the formation energies of charged states, and of those with a shallow or localised carrier."], "structure": {"cell": {"a": 14.673, "b": 3.805, "c": 15, "beta": 93.01}, "sites": [["Bi", "8f", 0.1788, 0.1717, 0.3197], ["Ti", "8f", 0.0522, 0.2508, 0.6403], ["Ti", "8f", 0.1464, 0.26, 0.0171], ["O", "4e", 0, 0.7718, 0.25], ["O", "8f", 0.054, 0.2496, 0.9254], ["O", "8f", 0.0786, 0.2519, 0.1285], ["O", "8f", 0.1376, 0.2469, 0.5345], ["O", "8f", 0.1839, 0.259, 0.7228], ["O", "8f", 0.2308, 0.2335, 0.9171]], "relaxed_in": "r²SCAN", "starting_structure": "a measured one from the Crystallography Open Database"}, "values": {"host_band_gap_eV": 3.6, "stable_charges": [1, -1], "transition_levels": [{"charges": "+1/-1", "above_valence_band_eV": 1.79, "below_conduction_band_eV": 1.8}], "formation_energy_with_fermi_level_at_valence_band_top_eV": {"+1": 0.09, "0": 2.27, "-1": 3.67}, "formation_energy_with_fermi_level_in_mid_gap_eV": 1.88, "growth_for_these_energies": {"favours_the_defect": "most", "chemical_potentials_from_elements_at_0_K_eV": {"Bi": -1.72, "Ti": -7.81}, "in_equilibrium_with": ["O₂ gas at 1000 K and 1 bar", "solid Bi₄Ti₃O₁₂ from the Materials Project"]}, "opposite_growth": {"chemical_potentials_from_elements_at_0_K_eV": {"Bi": 0.0, "Ti": -5.4}, "in_equilibrium_with": ["elemental Bi", "solid TiO₂ from the Materials Project"], "adds_to_formation_energy_eV": 0.7}, "capture_of_a_carrier": {"charge_before": 0, "captures": "hole", "zero_phonon_line_eV": 2.18, "relaxation_energy_eV": 1.21, "mean_phonon_energy_meV": 47, "huang_rhys_factor": null, "classical_barrier_to_nonradiative_capture_eV": 0.2, "emission_peak_if_radiative_eV": 0.98, "emission_width_at_300_K_eV": 0.66}}, "ground_state": {"method": "r²SCAN", "program": "our DFT code", "energy_above_hull_meV_per_atom": 0, "magnetic_order": "none"}, "notes_on_the_results": {"notes": ["Aligned by the mean electrostatic potential, HSE06's valence-band top lies 0.57 eV below r²SCAN's, and its conduction-band bottom 0.48 eV above r²SCAN's, whose gap is 2.54 eV with the supercell's settings. These values leave out spin–orbit coupling, which hardly changes the ground state's gap. Unless it is said below, a deep level stays put while those edges move, so its depth changes by that edge's shift.", "The level (+1/−1) takes more than one electron at once (negative U), and there the charge 0 lies 0.39 eV higher.", "At a charge of +1, it has 6 O at 2.04 to 2.12 Å, where Ti had 6 O at 1.88 to 2.01 Å. At a charge of −1, it has 6 O at 2.19 to 2.52 Å, where Ti had 6 O at 1.88 to 2.01 Å, and 2 O atoms have moved 0.7 to 0.8 Å off their sites.", "At a charge of 0 the defect can capture a hole from the valence-band top, which frees 2.18 eV. The atoms then move, by 9.2 amu^½ Å in mass-weighted distance, and give 1.21 eV to phonons, so the emission peaks at 0.98 eV. Of that relaxation, 0.22 eV is the correction for the cell's size, mostly for the ions' polarisation beyond it. The motion and its forces are only those within the cell. By the forces that set off that motion, the phonons' mean energy is 47 meV, and so the Huang–Rhys factor is 26. That makes the band 0.56 eV wide at half its height in the cold, and 0.66 eV at 300 K. The two states' parabolas cross 0.20 eV up, which is the classical barrier to capture without light. Any error in HSE06's gap passes into these energies. This capture is at the level (+1/0), 2.18 eV above the valence-band top and 1.41 eV below the conduction-band bottom. That isn't among the levels above, since the state at a charge of 0 misses being stable by 0.39 eV where it comes nearest. In that state, with one unpaired electron and 61% of the atoms' spin on three O and one Bi, it has 6 O at 2.12 to 2.33 Å, where Ti had 6 O at 1.88 to 2.01 Å. Stiff modes rule the phonons' mean energy, and far softer ones the atoms' motion, so that Huang–Rhys factor can't be trusted. The hole is taken from its band's edge, though by this method it first traps itself in this crystal, by perhaps 0.21 eV, which would lower the zero-phonon line by as much. In our tests in GaN, this method's emission peaks were 0.15 to 0.9 eV too low.", "The remaining notes are on the crystal's structure and ground state.", "Without spin–orbit coupling, a wide gap in r²SCAN of an oxide of Bi is typically within about 10% of the measured edge of absorption."], "on_the_method": {"known_error": "This sort of defect wasn't checked systematically, but donors' levels deeper than 0.1 eV were 0.4 eV from measured ones on average, and anion vacancies' 0.6 eV; formation energies were 0.5 eV off for Schottky and Frenkel pairs, nearly all in halides, and a like calculation of neutral oxygen vacancies was 0.8 eV off."}}, "run_times": {"this_property": ["Our DFT code, r²SCAN single point (34 atoms, 24 k-points): 19 s on 4 vCPUs (AMD EPYC).", "Our DFT code, HSE06 single point with band energies (34 atoms, 24 k-points, bands at 3 k-points): 5.1 min on 16 vCPUs (AMD EPYC).", "Our DFT code, r²SCAN single point with band energies (34 atoms, 54 k-points, bands at 4 k-points): 12 s on 16 vCPUs (AMD EPYC).", "Our DFT code, r²SCAN DFPT Γ-point phonons, permittivity and Born charges with their ground state (34 atoms, 48 k-points, further k-points of its own for the field's response): 2.9 min on 16 vCPUs (AMD EPYC).", "Our DFT code, r²SCAN DFPT Γ-point phonons with their ground state (34 atoms, 150 k-points): 6.1 min on 16 vCPUs (AMD EPYC).", "pydefect, finite-size charge corrections, 20 runs: 2 to 7 s each on 4 vCPUs, summing to 54 s.", "Its runs, timed or not, include those on the perfect crystal, and any on an element, but not those behind its hull of competing phases."]}}